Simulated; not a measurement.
{"formula": "Sb4Te3", "space_group": "R-3m", "property": "electron–phonon coupling and superconductivity", "method": {"name": "An attempt at harmonic phonons and their coupling to the electrons by linear response in PBEsol, with spin–orbit coupling", "program": "dft", "known_error": "In our tests on 11 heavy superconductors it gave 0.4 to 3.4 times the measured transition temperatures, and typically 0.8 times."}, "notes": ["It's in PBEsol since the DFT code's linear response in r²SCAN doesn't take spin–orbit coupling."], "caution": "Some of these results are doubtful; see the notes after them.", "values": {"electron_phonon_coupling_lambda": null, "superconducting_temperature_K": null}, "structure": {"cell": {"a": 4.302, "c": 84.315}, "sites": [["Sb", "6c", 0, 0, 0.0319], ["Sb", "6c", 0, 0, 0.2507], ["Sb", "6c", 0, 0, 0.3195], ["Sb", "6c", 0, 0, 0.4626], ["Te", "6c", 0, 0, 0.1058], ["Te", "6c", 0, 0, 0.1841], ["Te", "6c", 0, 0, 0.3958]], "relaxed_in": "r²SCAN+rVV10", "starting_structure": "a measured one from the Crystallography Open Database"}, "ground_state": {"method": "r²SCAN+rVV10", "program": "dft", "energy_above_hull_meV_per_atom": 2, "magnetic_order": "none"}, "notes_on_the_results": {"notes": ["No value is given. On its mesh of k-points, and without spin–orbit coupling, PBEsol gives it a gap of about 0.2 eV, so the linear response wasn't started. The crystal may be a semiconductor, or a semimetal whose small pockets that mesh misses.", "The run wasn't on the structure given, but on the one to which it relaxes again in PBEsol without dispersion forces or spin–orbit coupling.", "The remaining notes are on the crystal's structure and ground state.", "The ground state's bands, in r²SCAN+rVV10, touch or overlap only slightly, and that functional can close a real gap."]}, "run_times": {"this_property": ["PBEsol single point (14 atoms, 49 k-points): 10 s on 4 vCPUs (AMD EPYC).", "PBEsol relaxation (14 atoms, 49 k-points, 7 steps): 19 s on 4 vCPUs (AMD EPYC).", "PBEsol relaxation (14 atoms, 100 k-points, 6 steps): 11 s on 16 vCPUs (AMD EPYC).", "Together these used 4.9 vCPU-minutes."]}}